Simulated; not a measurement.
{"formula": "Hf5NiSn3", "space_group": "P6_3/mcm", "property": "Bader charges", "method": {"name": "r²SCAN, with Bader's analysis of the density", "program": "our DFT code", "known_error": "In our tests on over 100 crystals, our DFT code's and VASP's mean charges of an element differed by 0.01 e in the median, and by about 0.3 e at most, in perchlorates, where our DFT code's match a calculation with all the electrons."}, "notes": ["Sites are numbered by element in the order of the structure's list, and are given only where an element's atoms differ by 0.05 e or more.", "A Bader charge is not an oxidation state: in a salt it's usually smaller, and in an alloy it also counts how the atoms share the space.", "Our own script averages the atoms' charges, and gives any maximum of the density on a bond between two like atoms of a non-metal or metalloid to those atoms.", "Electrons between the atoms, as in an electride, count as an atom's unless the density has a maximum there.", "The values leave out spin–orbit coupling."], "structure": {"cell": {"a": 8.541, "c": 5.779}, "sites": [["Hf", "4d", "1/3", "2/3", 0], ["Hf", "6g", 0.252, 0, 0.25], ["Ni", "2b", 0, 0, 0], ["Sn", "6g", 0.6068, 0, 0.25]], "relaxed_in": "r²SCAN", "starting_structure": "a calculated one from the Materials Project"}, "values": {"mean_charges_e": {"Hf": 1.21, "Ni": -1.46, "Sn": -1.53}, "charges_of_unlike_sites_e": {"Hf1": 0.97, "Hf2": 1.37}, "mean_basin_volumes_Å3": {"Hf": 16.2, "Ni": 18.0, "Sn": 27.8}}, "ground_state": {"method": "r²SCAN", "program": "our DFT code", "energy_above_hull_meV_per_atom": 42, "magnetic_order": "none"}, "run_times": {"this_property": ["Our DFT code, r²SCAN single point with Bader charges (18 atoms, 324 k-points): 38 s on 16 vCPUs (AMD EPYC)."]}}